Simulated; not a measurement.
{"property": "core-level binding energies and their shifts (XPS)", "surface": "amorphous Al₂O₃ with 7.2 OH per nm²", "species": "SiH2I2 (diiodosilane), adsorbed whole. Its Si is bonded to 1 O of the surface. It accepts 3 hydrogen bonds. Within the slab 1 O–H bond opened and 1 O–H bond formed.", "structure_from": "r²SCAN+rVV10 in our DFT code relaxed it, after a search with a learned potential. It's the lowest structure found in which the adsorbate stays whole, and its reactions, which may lead lower, weren't searched for. In that functional it lies at -1.36 eV from the clean slab and the free adsorbate.", "series": ["Core levels after adsorption of the disubstituted silanes, SiH2X2, on amorphous Al₂O₃ with 7.2 OH per nm², changing the group X", "Core levels after adsorption of SiH2I2 on hydroxylated amorphous oxides, changing the oxide"], "slab": "The slab was cut from a glass that the learned potential PET-MAD-S 1.6 quenched from the melt, and that r²SCAN+rVV10 relaxed to zero stress. Its lower part is held, and carries three split water molecules. That potential placed the water, and annealed the slab, and r²SCAN+rVV10 then chose among several forms. Here its cell has 36 Al, 61 O, 16 H, Si and 2 I in all, on 1.11 nm², which makes 0.90 of the added species per nm². This is one patch of 1.1 nm² of one glass, whose sites differ from each other and from other patches'. The clean face is metastable, as a rearranged form of a slab of 111 atoms lies about 1.0 eV lower in r²SCAN+rVV10.", "definition": "A binding energy is the energy that takes one electron out of that atom's core shell, with the other electrons relaxed and the nuclei held, as in the main line of an X-ray photoelectron spectrum (XPS). It counts from the clean face's vacuum level, with the substrate's own lines held where they are on the clean face, as spectra are aligned in practice. A measured spectrum counts from the sample's Fermi level, and so lies several eV lower, so it's the distances between the lines here, the substrate's included, that compare with one. A shift is this line less the other, so that a positive one is a higher binding energy. Its initial-state part is the change in the depth of the shell's Kohn–Sham level without a hole, and its final-state part is the rest, which is negative where the hole is better screened. Satellites, multiplets and vibrations are left out.", "method": "Plane-wave PAW DFT in VASP 6.6.1, in r²SCAN, HSE06 and PBEsol, all on that one structure, with a cutoff of 450 eV, real-space projectors, Gaussian smearing of 0.05 eV, the Γ point, and the Coulomb kernel cut off across the vacuum. The PAW files are Al_GW, O, H, Si_GW and I. Each energy is the difference of two self-consistent total energies, with and without the hole (ΔSCF). The hole is spherical and has no spin, and the rest of the core is frozen. The runs have no spin. The electron leaves the slab. Our own classical correction turns the thin slab, with a hole in every cell, into a thick solid with one hole. It treats the hole as a charge in a layered dielectric (after Komsa and Pasquarello, Phys. Rev. Lett. 110, 095505, 2013), whose permittivity is the slab's own answer to a field in r²SCAN. With a hole the bands' fillings are held, with few or no empty bands, so VASP's warnings of too few bands and of their order are expected. The energy is minimised until a step gains under 3 meV, or for at most 16 steps (twice, if those still gain over 30), in PBEsol from the ground state's orbitals, and then in each other functional from the last one's. That aims at the state which grows out of the ground state, though where the hole pulls an empty level down, electrons can drift into it. Charges are Bader's, from critic2, and count the hole's own. They're only a rough guide to a shift, since a hole makes its atom's basin swell, and the border between two atoms of one element moves easily. So a species' gain of Bader electrons overstates what the hole draws from the slab, most of all where its atom is bonded to the surface. A bond here is a distance within about 0.4 Å of the sum of two covalent radii.", "scale": "The calculation gives only differences, so each functional is made to match one measured line of each element, which no shift depends on: Si 2p3/2 at 107.1 eV in SiH4 gas (our estimate from the 107.3 eV that Ozaki et al., 2016 give for Si 2p, which we take for the doublet's centre); I 3d5/2 at 627.56 eV in HI gas (as given by Beach, 1985); O 1s at 539.9 eV in H2O gas (as given by Ozaki et al., 2016); Al 2p3/2 at 72.7 eV from the Fermi level in aluminium (as given by Preobrajenski et al., 2021), with HSE06 made to match r²SCAN on AlCl3 gas instead. ", "known_errors": "Our lab check was on OH, water and small molecules on oxides, half of them on TiO₂. r²SCAN missed 14 measured shifts between two lines of one element in one sample by 0.30 eV on average, or 11% of their mean size (HSE06 by 0.31 eV and PBEsol by 0.29 eV), and by 1.1 at most, and had the right sign in 14 of the 14 of 0.2 eV or more. It missed 4 distances between lines of unlike elements by 0.34 eV on average, or 0.16% (HSE06 by 0.26 eV and PBEsol by 0.53 eV), and by 0.5 at most. That met our own marks. It had no case like this one, with such a species on this sort of substrate, so these values' errors may be larger. The scale of Al is set in a metallic crystal, and carries over to other materials less well. On such scales r²SCAN's binding energies of gases were off from measurements by -0.1 to +0.1 eV for Sn, -1.2 to -0.3 eV for Ti, -1.1 to -0.3 eV for Cr, +0.3 to +0.4 eV for Fe and +0.2 to +0.9 eV for Co (at most 0.3%), and no other element was tested. A distance between such a line and another element's has that error too, and shifts between like compounds should be surer. On the molecules by which we chose the PAW files, r²SCAN's shifts differed on average from those of all-electron PySCF, whose whole core relaxes, by 0.18 eV for Si (7%; 6 molecules; 0.11 eV in the final-state part alone), 0.05 eV for I (1%; 3 molecules; 0.32 eV in the final-state part alone), 0.03 eV for O (2%; 8 molecules; 0.05 eV in the final-state part alone) and 0.15 eV for Al (6%; 6 molecules; 0.09 eV in the final-state part alone). In tests on a few insulators and semiconductors, a line moved by 0.03 eV on average and 0.16 at most with the holes twice as far apart, at the same coverage (21 holes, in PBEsol); by 0.03 eV on average and 0.10 at most with a thicker slab (9 holes, in PBEsol); by 0.01 eV on average and 0.08 at most with a finer k-mesh (15 holes, in PBEsol); by 0.03 eV on average and 0.13 at most with a cutoff of 600 eV and exact projectors (9 holes, in r²SCAN). Between our thin slabs of one compound, the distance of the substrate's own lines from each other varies by up to about 0.4 eV (0.7 in SrTiO₃). No shift of a surface species from a free molecule was checked against measurements, and such a one also has the error of the face's vacuum level. The lines are for this coverage, and include the field of the species in the other cells. In three PBEsol tests outside metals, a quarter of the coverage moved a line by 0.14 to 0.37 eV, or 14 to 27% of the species' change to the vacuum level. A line also depends on its structure: bonds 0.02 Å shorter moved one molecule's Hf 4f by 0.22 eV.", "doubts_on_the_structure": ["It counts as whole, but has 1 I–Si bond stretched by over 18%, and so has gone part of the way to a reaction."], "substrate": {"about": "Its own lines are of a hole on one atom near the clean slab's middle, which is only 5 Å under its outermost atoms, moved by their initial-state shifts to the mean of that element's atoms there.", "binding_energy_eV": {"Al 2p3/2": {"r²SCAN": 79.2, "HSE06": 79.16, "PBEsol": 78.93}, "O 1s": {"r²SCAN": 536.03, "HSE06": 535.99, "PBEsol": 536.04}}, "standard_deviation_of_those_atoms'_levels_in_r²SCAN_eV": {"Al": 0.38, "O": 0.44}, "electronic_permittivity_in_the_slab's_middle_in_r²SCAN": 2.8, "change_of_the_vacuum_level_from_the_clean_face's_in_r²SCAN_eV": 0.54}, "lines": [{"line": "Si 2p3/2", "atom": "Si1", "which_is": "Si in SiH2I2, bonded to 2 H and I, and to O of the surface", "atoms_like_it_with_itself": 1, "bond_lengths_ang": {"H": [1.47, 1.47], "I": [2.45], "surface O": [1.8]}, "height_over_the_clean_face's_outermost_heavy_atom_ang": 0.3, "binding_energy_eV": {"r²SCAN": 107.18, "HSE06": 107.26, "PBEsol": 107.02}, "shifts": [{"from": "free SiH2I2's Si bonded to 2 H and 2 I", "eV": {"r²SCAN": -0.85, "HSE06": -0.81, "PBEsol": -0.94}, "initial-state_part_in_r²SCAN_eV": -0.09, "final-state_part_in_r²SCAN_eV": -0.76}], "in_r²SCAN": {"bader_charge_without_and_with_the_hole_e": [2.54, 1.52], "species'_gain_of_bader_electrons_with_the_hole": 0.23, "correction_for_the_hole's_images_already_included_eV": 3.07}}, {"line": "I 3d5/2", "atom": "I2", "which_is": "I in SiH2I2, bonded to Si", "atoms_like_it_with_itself": 1, "bond_lengths_ang": {"Si": [2.45]}, "hydrogen_bonds": ["accepted from O, 2.85 Å from the H"], "height_over_the_clean_face's_outermost_heavy_atom_ang": 1.8, "binding_energy_eV": {"r²SCAN": 625.45, "HSE06": 625.47, "PBEsol": 625.43}, "shifts": [{"from": "free SiH2I2's I bonded to Si", "eV": {"r²SCAN": -1.18, "HSE06": -1.18, "PBEsol": -1.22}, "initial-state_part_in_r²SCAN_eV": -0.38, "final-state_part_in_r²SCAN_eV": -0.8}], "in_r²SCAN": {"bader_charge_without_and_with_the_hole_e": [-0.55, 0.12], "species'_gain_of_bader_electrons_with_the_hole": 0.13, "correction_for_the_hole's_images_already_included_eV": 3.16}}, {"line": "I 3d5/2", "atom": "I3", "which_is": "I in SiH2I2 (which has no bond to the surface)", "atoms_like_it_with_itself": 1, "hydrogen_bonds": ["accepted from O, 2.51 Å from the H", "accepted from O, 2.82 Å from the H"], "height_over_the_clean_face's_outermost_heavy_atom_ang": 0.6, "binding_energy_eV": {"r²SCAN": 623.67, "HSE06": 623.66, "PBEsol": 623.76}, "shifts": [{"from": "free SiH2I2's I bonded to Si", "eV": {"r²SCAN": -2.97, "HSE06": -2.98, "PBEsol": -2.88}, "initial-state_part_in_r²SCAN_eV": -1.84, "final-state_part_in_r²SCAN_eV": -1.13}], "in_r²SCAN": {"bader_charge_without_and_with_the_hole_e": [-0.64, 0.07], "species'_gain_of_bader_electrons_with_the_hole": 0.16, "correction_for_the_hole's_images_already_included_eV": 3.04}}, {"line": "O 1s", "atom": "O4", "which_is": "surface O bonded to H and Al, and to Si of the species", "atoms_like_it_with_itself": 1, "bond_lengths_ang": {"H": [0.96], "Al": [1.87], "species Si": [1.8]}, "height_over_the_clean_face's_outermost_heavy_atom_ang": -0.1, "binding_energy_eV": {"r²SCAN": 538.84, "HSE06": 538.79, "PBEsol": 538.73}, "shifts": [{"from": "the substrate's own line", "eV": {"r²SCAN": 2.8, "HSE06": 2.8, "PBEsol": 2.69}, "initial-state_part_in_r²SCAN_eV": 2.15, "final-state_part_in_r²SCAN_eV": 0.65}], "in_r²SCAN": {"bader_charge_without_and_with_the_hole_e": [-1.5, -0.91], "correction_for_the_hole's_images_already_included_eV": 3.0}}, {"line": "O 1s", "atom": "O5", "which_is": "surface O bonded to H and 2 Al", "atoms_like_it_with_itself": 1, "bond_lengths_ang": {"H": [1.01], "Al": [1.8, 1.8]}, "hydrogen_bonds": ["donated to O, 1.61 Å from the H"], "height_over_the_clean_face's_outermost_heavy_atom_ang": -2.5, "binding_energy_eV": {"r²SCAN": 537.95, "HSE06": 537.93, "PBEsol": 537.84}, "shifts": [{"from": "the substrate's own line", "eV": {"r²SCAN": 1.91, "HSE06": 1.94, "PBEsol": 1.8}, "initial-state_part_in_r²SCAN_eV": 1.44, "final-state_part_in_r²SCAN_eV": 0.47}], "in_r²SCAN": {"bader_charge_without_and_with_the_hole_e": [-1.57, -0.92], "correction_for_the_hole's_images_already_included_eV": 2.75}}, {"line": "O 1s", "atom": "O6", "which_is": "surface O bonded to 3 Al", "atoms_like_it_with_itself": 1, "bond_lengths_ang": {"Al": [1.79, 1.8, 1.93]}, "hydrogen_bonds": ["accepted from O, 1.61 Å from the H"], "height_over_the_clean_face's_outermost_heavy_atom_ang": -2.9, "binding_energy_eV": {"r²SCAN": 536.08, "HSE06": 536.04, "PBEsol": 536.14}, "shifts": [{"from": "the substrate's own line", "eV": {"r²SCAN": 0.04, "HSE06": 0.05, "PBEsol": 0.1}, "initial-state_part_in_r²SCAN_eV": 0.0, "final-state_part_in_r²SCAN_eV": 0.04}], "in_r²SCAN": {"bader_charge_without_and_with_the_hole_e": [-1.63, -0.94], "correction_for_the_hole's_images_already_included_eV": 2.75}}], "agreement_of_the_functionals": {"shifts_whose_sign_they_agree_on": 5, "shifts_whose_sign_they_disagree_on": 0, "other_shifts_within_0.1_eV_of_zero_in_one_or_more": 1, "their_mean_span": "0.10 eV, or 6% of the shifts' mean size"}, "clean_face's_top_atoms'_binding_energies_in_r²SCAN_eV": ["O bonded to H and 2 Al, 1.3 Å deep: 537.32", "O bonded to H and 2 Al, 2.4 Å deep: 537.54", "O bonded to H and Al, 0.0 Å deep: 536.31", "O bonded to H and Al, 0.5 Å deep: 537.19", "O bonded to H and 3 Al, 2.9 Å deep: 537.35", "O bonded to 3 Al, 2.8 Å deep: 535.97", "O bonded to 3 Al, 2.8 Å deep: 536.76", "O bonded to 2 Al, 2.5 Å deep: 535.84"], "structure": {"about": "In Å, with z along the outward normal. The atoms with lines are numbered, and the rest of the species and the slab's nearest atoms follow.", "cell_ang": [[10.363, 0.0, 0.0], [-0.074, 10.699, 0.0], [0.0, 0.0, 24.0]], "atoms": ["Si1 0.00 0.00 0.00", "I2 -0.73 -1.73 1.57", "I3 2.89 -0.76 0.28", "O4 -1.58 0.74 -0.41", "O5 1.14 1.91 -2.78", "O6 -1.28 1.05 -3.21", "H 0.55 1.21 0.62", "H 0.24 -0.50 -1.36", "H -1.83 1.45 0.20", "H 0.19 1.54 -2.74", "Al -2.11 2.54 -3.74", "Al -1.05 -0.61 -3.85", "Al 2.08 0.73 -3.77", "Al 0.82 3.61 -3.26", "Al -2.67 0.66 -1.93", "O -2.37 -1.02 -2.60", "O -3.16 2.35 -2.17", "H 2.42 -2.15 -1.76", "O -0.88 3.69 -3.01", "O 0.86 -0.37 -4.26", "O -2.06 -0.50 -5.36", "O 3.06 1.79 -4.76", "H -4.97 0.01 -0.77", "H -2.77 -2.96 0.01", "O -4.17 -0.24 -1.24", "O 1.04 3.84 -5.00", "O -1.73 2.74 -5.61", "H 2.05 -3.57 -0.27", "O 2.07 4.75 -2.70", "O -4.16 1.27 -4.35", "O 3.64 0.10 -3.11", "O 2.47 -2.49 -2.68"]}, "run_times": ["the ground state of a slab in VASP, in PBEsol and then r²SCAN and then HSE06, with its answer to a field (116 atoms): 517 s on 16 vCPUs (Intel Xeon).", "a core hole of a slab in VASP, in PBEsol and then r²SCAN and then HSE06, 6 runs (116 atoms): 319 to 522 s each on 16 vCPUs (AMD EPYC, Intel Xeon)."]}